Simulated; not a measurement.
{"formula": "Na3VF6", "space_group": "P2_1/c", "property": "electronic permittivity and Born charges", "method": {"name": "HSE06 perturbation theory, with the ions held, on the structure from r²SCAN+U (U = 1 eV on V), in its magnetic order", "program": "dft", "known_error": "In our tests of HSE06 on 15 magnetic insulators, beside four in which it gave no value or didn't finish, the electronic permittivity was typically 6% from the measured one, and no crystal's mean error was much over 10%, except in two compounds of Eu, whose values were 20 and 51% too high."}, "notes": ["The indices and the reflectance, at normal incidence, hold well below the gap and above the vibrations, and the polarisability is by Clausius and Mossotti's relation. A single permittivity is a mean over directions, and the single index and the reflectance follow from the mean electronic permittivity. The principal indices are listed lowest first, and the birefringence is their spread.", "Tensors have x along a and y in the plane of a and b, and a Born tensor is that of the atom at its site's listed position, with a row for each direction of the field. An element's sites are numbered in the structure's order.", "The structure's stability wasn't tested in HSE06.", "The remaining notes are on the crystal's structure and ground state.", "In our tests on five chlorides and bromides, the gap in r²SCAN with a U was up to 1.5 eV too narrow. We have tested no fluoride, whose gap may be several eV too narrow.", "r²SCAN+U can choose the wrong magnetic order, or give one to a crystal that really has none."], "caution": "The crystal's structure or ground state is in some doubt; see the notes after the results.", "values": {"electronic_permittivity": 1.98, "refractive_index": 1.41, "principal_refractive_indices": [1.404, 1.406, 1.411], "birefringence": 0.007, "reflectance_below_the_gap": 0.029, "electronic_polarisability_Å3_per_formula_unit": 7.25, "electronic_permittivity_tensor": [[1.98, 0, 0.01], [0, 1.98, 0], [0.01, 0, 1.98]], "born_charges_e": [{"site": "Na1", "mean": 1.11, "tensor": [[1.1, 0.04, -0.07], [-0.05, 1.13, 0.01], [0.07, 0.04, 1.11]]}, {"site": "Na2", "mean": 1.08, "tensor": [[1.08, 0.01, 0.03], [0.04, 1.08, 0.03], [-0.01, 0.07, 1.08]]}, {"site": "V", "mean": 3.04, "tensor": [[3.05, 0.04, 0.04], [0, 3.04, 0], [0.02, 0.04, 3.02]]}, {"site": "F1", "mean": -1.05, "tensor": [[-1.32, 0.35, -0.15], [0.36, -1.0, 0.1], [-0.15, 0.07, -0.83]]}, {"site": "F2", "mean": -1.06, "tensor": [[-0.99, -0.34, -0.13], [-0.34, -1.35, -0.24], [-0.13, -0.24, -0.84]]}, {"site": "F3", "mean": -1.04, "tensor": [[-0.86, -0.03, 0.26], [0, -0.8, 0.15], [0.25, 0.14, -1.47]]}]}, "structure": {"cell": {"a": 5.454, "b": 5.729, "c": 9.534, "beta": 124.1}, "sites": [["Na", "2a", 0, 0, 0], ["Na", "4e", 0.2225, 0.0635, 0.7443], ["V", "2d", 0.5, 0, 0.5], ["F", "4e", 0.1553, 0.18, 0.4443], ["F", "4e", 0.2563, 0.7199, 0.4257], ["F", "4e", 0.3956, 0.0584, 0.2711]], "relaxed_in": "r²SCAN+U (U = 1 eV on V)", "starting_structure": "a calculated one from the Materials Project"}, "ground_state": {"method": "r²SCAN+U", "program": "dft", "energy_above_hull_meV_per_atom": 0, "magnetic_order": "ferromagnetic", "kind_of_order_is_decided_in_this_method": false}, "notes_on_the_results": {"notes": ["The remaining notes are on the crystal's structure and ground state.", "The magnetic order is undecided, since the lowest states are too close to rank with confidence."]}, "run_times": {"this_property": ["HSE06 single point (20 atoms, 24 k-points, spin-polarised): 87 s on 16 vCPUs (AMD EPYC).", "HSE06 DFPT permittivity and Born charges with their ground state (20 atoms, 24 k-points, further k-points of its own for the field's response, spin-polarised): 5.6 min on 32 vCPUs (Intel Xeon).", "Together these used 3.4 vCPU-hours."]}}